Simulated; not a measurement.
{"formula": "CaCrO4", "space_group": "Cmcm", "property": "elastic stiffness", "method": {"name": "r²SCAN, from the stresses under strains of about 1% with the atoms relaxed, at 0 K", "program": "dft", "known_error": "In our tests of r²SCAN on semiconductors and insulators without moments, the bulk modulus was typically 6% from the measured one (167 crystals), and the shear modulus 4%, mostly too high (57)."}, "notes": ["The constants are the independent ones, in Voigt's notation, with x along a and y in the plane of a and b.", "The first three moduli are a polycrystal's, as Hill's means of Reuss's and Voigt's bounds, and they give the sound speeds and the Debye temperature. The hydrostatic bulk modulus is a single crystal's, in the limit of zero pressure. The minimum conductivity is Cahill's estimate of what vibrations alone would carry in the same solid fully disordered, at high temperature, and isn't the crystal's.", "An elastically stable crystal can still have unstable vibrations.", "The remaining notes are on the crystal's structure and ground state.", "In a chromate or an alkali metal's vanadate, the gap in r²SCAN can be too wide, as four were by 15 to 23% in our tests."], "values": {"bulk_modulus_GPa": 45.6, "shear_modulus_GPa": 23.2, "young_modulus_GPa": 59.4, "poisson_ratio": 0.28, "elastically_stable": true, "elastic_constants_GPa": {"C11": 125, "C12": 24.1, "C13": 53.8, "C22": 49.1, "C23": 23.3, "C33": 80.6, "C44": 24.1, "C55": 41.5, "C66": 11.8}, "density_g_per_cm3": 2.84, "hydrostatic_bulk_modulus_GPa": 40.4, "bulk_modulus_bounds_GPa": [40.4, 50.8], "shear_modulus_bounds_GPa": [20.6, 25.7], "universal_anisotropy_index": 1.5, "bulk_over_shear_modulus": 1.97, "young_moduli_along_x_y_z_GPa": [87.3, 41.5, 53.7], "linear_compressibilities_along_x_y_z_per_TPa": [2.17, 16.3, 6.24], "longitudinal_sound_speed_km_per_s": 5.19, "transverse_sound_speed_km_per_s": 2.85, "mean_sound_speed_km_per_s": 3.18, "debye_temperature_K": 382, "minimum_lattice_thermal_conductivity_W_per_m_K": 0.99}, "measured": ["Measured on CaCrO4 (I41/amd): bulk modulus 103.7 GPa (powder, energy-dispersive X-ray diffraction in a diamond anvil cell).", "Measured on CaCrO4 (I41/amd): bulk modulus 103.7 GPa.", "Measured on CaCrO4 (chromatite, I41/amd): density 3.14 g/cm³.", "Measured on CaCrO4 (I41/amd): density 3.12 g/cm³."], "structure": {"cell": {"a": 5.674, "b": 8.735, "c": 7.357}, "sites": [["Ca", "4a", 0, 0, 0], ["Cr", "4c", 0, 0.3657, 0.25], ["O", "8f", 0, 0.2611, 0.0689], ["O", "8g", 0.2416, 0.474, 0.25]], "relaxed_in": "r²SCAN", "starting_structure": "a guess, made by putting other elements into another crystal's structure, and relaxing or resizing it with learned potentials"}, "ground_state": {"method": "r²SCAN", "program": "dft", "energy_above_hull_meV_per_atom": 41, "magnetic_order": "none"}, "notes_on_the_results": {"notes": ["The remaining notes are on the crystal's structure and ground state.", "The crystal lies 41 meV per atom above another structure of this formula, a measured one (COD 1010939) in space group I4_1/amd."]}, "run_times": {"this_property": ["r²SCAN relaxation in a fixed cell for the elastic constants, 6 runs (12 atoms, 96 k-points): from 7 s (5 steps) to 11 s (6 steps) on 16 vCPUs (AMD EPYC), summing to 56 s.", "r²SCAN relaxation in a fixed cell for the elastic constants (12 atoms, 96 k-points, 1 step): 10 s on 4 vCPUs (AMD EPYC).", "Together these used 16 vCPU-minutes."]}}